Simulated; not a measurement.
{"pair": "Ne–Cl", "atomic_numbers": [10, 17], "series": ["Short-range repulsion between Ne and another atom", "Short-range repulsion between Cl and another atom"], "about": "The energy of two neutral atoms as they're pushed together, over that of the separate atoms in the same method. It sets how an ion scatters and slows in plasma etching, sputtering and implantation. Each value is that of the lowest electronic state found with the nuclei at rest. A real collision can be too fast to stay in that state, and can eject electrons, and in a solid the neighbours change the last few eV.", "method": "All-electron calculations in PySCF, spin-unrestricted, with scalar relativity (spin-free X2C), Gaussian nuclei, density fitting and no spin–orbit coupling. The basis is Dyall's uncontracted all-electron triple-zeta one, to which we added even-tempered diffuse functions, and d and f functions in its gaps. It has no counterpoise correction. Of the functionals, r²SCAN is the main one, and only ωB97M-V has a term for dispersion.", "search": "At each distance r²SCAN searched the spins and the numbers of filled σ, π, δ and φ orbitals, in the like double-zeta basis, with real orbitals and the symmetry C2v. It moved one electron at a time, tried the neighbouring distances' configurations and orbitals, and tried opposite spins on the two atoms. The other methods ranked up to twelve of its configurations within 2 eV of its lowest, in that basis. Its own lowest few and each of theirs were then run in the triple-zeta basis, where each method gives its lowest. They all start from r²SCAN's orbitals, so they can miss a state that it puts higher or lacks, as where Hartree–Fock would part the two spins further, or slide into another of the same symmetry. No solution's stability was tested, so one may be a saddle point, and too high. For each free atom, up to eight within 2 eV were run in every method. A d-block atom was also run from every high-spin filling of its s and d orbitals, and of their hybrids. Under about 100 eV, Hartree–Fock then made a like search of its own for the pair, and gives the lower of its two results. MP2 and CCSD(T) weren't run on that search's states.", "correlated_methods": "CCSD(T) is unrestricted MP2 in the triple-zeta basis, plus the difference between CCSD(T) and MP2 in the double-zeta one, without its highest empty orbitals. For the pair it's the lowest over the configurations that are lowest in r²SCAN, ωB97M-V or MP2. A run with an amplitude over 0.6 has broken down, and isn't counted, for the pair or for an atom. CCSD(T) also needs the same Hartree–Fock determinant in both bases. So under 100 eV it isn't given where a jump in the difference between their MP2 correlation energies suggests otherwise, as at about 0.2% of points. MP2 and CCSD(T) correlate all 27 electrons.", "formulas": "ZBL, Kr–C and Molière aren't calculations of this pair. They're the general screened Coulomb formulas that simulators of sputtering and implantation use, with the last two on Firsov's screening length, as in SDTrimSP's manual (Mutzke et al., report IPP 2019-02).", "numerical_checks": "A sample of 89 pairs was searched again, about twice as widely. Atoms with open d shells are the hardest to search, and there is one such atom in 39 of those pairs, and two in 14. Of the sample's 1845 distances, the second search was over 0.05 eV lower at 5 (at worst by 0.08 eV, for Mg–La at 2.2 Å, or 4% of its energy of 2.11 eV), and the first at 4 (at worst by 0.12 eV, for Br–Zr at 2 Å, or 7.1% of its energy of -1.67 eV). At 24 test geometries of 12 pairs, a much finer grid, exact integrals on the same density, and dropping fewer nearly dependent functions each moved r²SCAN's repulsion by at most 0.004 eV, and at most 0.7%.", "lab_check": "This sort of pair hasn't been checked against measurements, which we have only for pairs of noble gases. Pairs of noble gases missed our check against 26 curves of 14 pairs, which were fitted to the scattering of fast beams between 1954 and 1974, and mostly come from one review (Leonas, Sov. Phys. Usp. 15, 266 (1973)). At the middles of those curves, from 0.4 to 78 eV, r²SCAN's closest approach is off by a mean 5.4% (the mark was 5%, the signed mean is +3.7% and the worst 13%), CCSD(T)'s by 5.4% and the ZBL formula's by 9.7%. In its changes between pairs, of a mean 0.61 Å, r²SCAN is off by 21% (the mark was a third), with the right sign in 219 of the 222 over 0.1 Å.", "doubts": ["Some of these results are doubtful; see the notes after them."], "free_atoms_in_r²SCAN": {"Ne": {"spin": 0, "highest_filled_level_eV": -13.97}, "Cl": {"spin": 1, "highest_filled_level_eV": -8.44}}, "energies_eV": [{"distance_Å": 0.125, "r²SCAN": 8771.9, "LDA": 8759.2, "PBE0": 8770.9, "ωB97M-V": 8774.4, "Hartree–Fock": 8782.7, "MP2": 8773.7, "CCSD(T)": 8775.3, "ZBL": 8358.2, "Kr–C": 8689.3, "Molière": 8312.1}, {"distance_Å": 0.15, "r²SCAN": 6468.1, "LDA": 6455.8, "PBE0": 6467.2, "ωB97M-V": 6470.6, "Hartree–Fock": 6478.1, "MP2": 6470.7, "CCSD(T)": 6471.8, "ZBL": 6099.1, "Kr–C": 6368.4, "Molière": 6100.8}, {"distance_Å": 0.2, "r²SCAN": 3812.0, "LDA": 3801.8, "PBE0": 3811.2, "ωB97M-V": 3814.0, "Hartree–Fock": 3819.5, "MP2": 3814.2, "CCSD(T)": 3814.8, "ZBL": 3566.3, "Kr–C": 3773.3, "Molière": 3629.3}, {"distance_Å": 0.25, "r²SCAN": 2398.1, "LDA": 2389.6, "PBE0": 2397.2, "ωB97M-V": 2399.5, "Hartree–Fock": 2403.3, "MP2": 2399.2, "CCSD(T)": 2399.7, "ZBL": 2261.4, "Kr–C": 2434.7, "Molière": 2363.2}, {"distance_Å": 0.3, "r²SCAN": 1594.2, "LDA": 1586.6, "PBE0": 1593.2, "ωB97M-V": 1595.1, "Hartree–Fock": 1597.8, "MP2": 1594.7, "CCSD(T)": 1595.1, "ZBL": 1513.5, "Kr–C": 1660.4, "Molière": 1637.4}, {"distance_Å": 0.35, "r²SCAN": 1116.5, "LDA": 1109.7, "PBE0": 1115.7, "ωB97M-V": 1117.2, "Hartree–Fock": 1119.6, "MP2": 1117.2, "CCSD(T)": 1117.3, "ZBL": 1053.8, "Kr–C": 1177.2, "Molière": 1186.8}, {"distance_Å": 0.4, "r²SCAN": 818.9, "LDA": 812.7, "PBE0": 818.1, "ωB97M-V": 819.6, "Hartree–Fock": 821.7, "MP2": 819.7, "CCSD(T)": 819.8, "ZBL": 756.7, "Kr–C": 859.1, "Molière": 889.6}, {"distance_Å": 0.45, "r²SCAN": 623.7, "LDA": 618.1, "PBE0": 622.9, "ωB97M-V": 624.0, "Hartree–Fock": 627.0, "MP2": 624.0, "CCSD(T)": 624.3, "ZBL": 557.1, "Kr–C": 641.4, "Molière": 684.0}, {"distance_Å": 0.5, "r²SCAN": 479.7, "LDA": 475.1, "PBE0": 479.2, "ωB97M-V": 480.0, "Hartree–Fock": 483.0, "MP2": 480.2, "CCSD(T)": 480.4, "ZBL": 418.7, "Kr–C": 487.7, "Molière": 536.3}, {"distance_Å": 0.6, "r²SCAN": 271.3, "LDA": 268.1, "PBE0": 270.8, "ωB97M-V": 271.5, "Hartree–Fock": 272.4, "MP2": 271.4, "CCSD(T)": 271.4, "ZBL": 248.5, "Kr–C": 294.7, "Molière": 344.0}, {"distance_Å": 0.7, "r²SCAN": 154.9, "LDA": 152.5, "PBE0": 154.6, "ωB97M-V": 155.1, "Hartree–Fock": 155.6, "MP2": 155.0, "CCSD(T)": 155.0, "ZBL": 155.2, "Kr–C": 186.6, "Molière": 229.4}, {"distance_Å": 0.8, "r²SCAN": 91.86, "LDA": 89.94, "PBE0": 91.72, "ωB97M-V": 92.08, "Hartree–Fock": 92.6, "MP2": 92.07, "CCSD(T)": 92.03, "ZBL": 100.7, "Kr–C": 122.5, "Molière": 157.0}, {"distance_Å": 0.9, "r²SCAN": 56.87, "LDA": 55.17, "PBE0": 56.75, "ωB97M-V": 57.05, "Hartree–Fock": 57.66, "MP2": 57.09, "CCSD(T)": 57.08, "ZBL": 67.24, "Kr–C": 82.8, "Molière": 109.4}, {"distance_Å": 1.0, "r²SCAN": 36.8, "LDA": 35.26, "PBE0": 36.68, "ωB97M-V": 36.93, "Hartree–Fock": 37.67, "MP2": 37.01, "CCSD(T)": 37.05, "ZBL": 45.99, "Kr–C": 57.28, "Molière": 77.31}, {"distance_Å": 1.1, "r²SCAN": 24.9, "LDA": 23.49, "PBE0": 24.77, "ωB97M-V": 24.99, "Hartree–Fock": 25.86, "MP2": 25.1, "CCSD(T)": 25.16, "ZBL": 32.06, "Kr–C": 40.39, "Molière": 55.22}, {"distance_Å": 1.2, "r²SCAN": 17.48, "LDA": 16.23, "PBE0": 17.37, "ωB97M-V": 17.54, "Hartree–Fock": 18.5, "MP2": 17.71, "CCSD(T)": 17.77, "ZBL": 22.72, "Kr–C": 28.92, "Molière": 39.78}, {"distance_Å": 1.3, "r²SCAN": 12.49, "LDA": 11.4, "PBE0": 12.41, "ωB97M-V": 12.53, "Hartree–Fock": 13.5, "MP2": 12.74, "CCSD(T)": 12.79, "ZBL": 16.34, "Kr–C": 20.97, "Molière": 28.86}, {"distance_Å": 1.4, "r²SCAN": 8.878, "LDA": 7.934, "PBE0": 8.824, "ωB97M-V": 8.922, "Hartree–Fock": 9.83, "MP2": 9.125, "CCSD(T)": 9.168, "ZBL": 11.9, "Kr–C": 15.37, "Molière": 21.07}, {"distance_Å": 1.5, "r²SCAN": 6.204, "LDA": 5.394, "PBE0": 6.182, "ωB97M-V": 6.262, "Hartree–Fock": 7.076, "MP2": 6.443, "CCSD(T)": 6.48, "ZBL": 8.771, "Kr–C": 11.35, "Molière": 15.46}, {"distance_Å": 1.6, "r²SCAN": 4.264, "LDA": 3.571, "PBE0": 4.269, "ωB97M-V": 4.331, "Hartree–Fock": 5.037, "MP2": 4.492, "CCSD(T)": 4.519, "ZBL": 6.535, "Kr–C": 8.449, "Molière": 11.39}, {"distance_Å": 1.8, "r²SCAN": 1.934, "LDA": 1.438, "PBE0": 1.973, "ωB97M-V": 2.005, "Hartree–Fock": 2.496, "MP2": 2.128, "CCSD(T)": 2.135, "ZBL": 3.738, "Kr–C": 4.757, "Molière": 6.257}, {"distance_Å": 2.0, "r²SCAN": 0.834, "LDA": 0.494, "PBE0": 0.887, "ωB97M-V": 0.897, "Hartree–Fock": 1.211, "MP2": 0.979, "CCSD(T)": 0.977, "ZBL": 2.215, "Kr–C": 2.724, "Molière": 3.48}, {"distance_Å": 2.2, "r²SCAN": 0.336, "LDA": 0.115, "PBE0": 0.389, "ωB97M-V": 0.383, "Hartree–Fock": 0.578, "MP2": 0.435, "CCSD(T)": 0.43, "ZBL": 1.354, "Kr–C": 1.58, "Molière": 1.955}, {"distance_Å": 2.4, "r²SCAN": 0.12, "LDA": -0.019, "PBE0": 0.163, "ωB97M-V": 0.151, "Hartree–Fock": 0.271, "MP2": 0.182, "CCSD(T)": 0.178, "ZBL": 0.849, "Kr–C": 0.925, "Molière": 1.108}, {"distance_Å": 2.6, "r²SCAN": 0.031, "LDA": -0.054, "PBE0": 0.063, "ωB97M-V": 0.051, "Hartree–Fock": 0.126, "MP2": 0.069, "CCSD(T)": 0.065, "ZBL": 0.545, "Kr–C": 0.546, "Molière": 0.632}, {"distance_Å": 2.8, "r²SCAN": -0.002, "LDA": -0.053, "PBE0": 0.02, "ωB97M-V": 0.011, "Hartree–Fock": 0.057, "MP2": 0.021, "CCSD(T)": 0.017, "ZBL": 0.356, "Kr–C": 0.325, "Molière": 0.363}], "closest_approach": {"about": "The turning point of a head-on collision with that energy in the centre-of-mass frame, by interpolating each method's energies.", "values": [{"energy_eV": 1, "distance_Å": {"r²SCAN": 1.958, "LDA": 1.872, "PBE0": 1.97, "ωB97M-V": 1.973, "Hartree–Fock": 2.052, "MP2": 1.995, "CCSD(T)": 1.994, "ZBL": 2.329, "Kr–C": 2.371, "Molière": 2.436}, "formulas'_errors_in_%_of_r²SCAN's_distance": {"ZBL": 19.0, "Kr–C": 21.1, "Molière": 24.4}, "of_the_methods_but_Hartree–Fock": {"spread_in_%_of_r²SCAN's_distance": 6.3, "against_ZBL": "all stop the atoms closer together"}}, {"energy_eV": 3, "distance_Å": {"r²SCAN": 1.69, "LDA": 1.64, "PBE0": 1.692, "ωB97M-V": 1.696, "Hartree–Fock": 1.748, "MP2": 1.709, "CCSD(T)": 1.71, "ZBL": 1.883, "Kr–C": 1.965, "Molière": 2.051}, "formulas'_errors_in_%_of_r²SCAN's_distance": {"ZBL": 11.4, "Kr–C": 16.3, "Molière": 21.4}, "of_the_methods_but_Hartree–Fock": {"spread_in_%_of_r²SCAN's_distance": 4.1, "against_ZBL": "all stop the atoms closer together"}}, {"energy_eV": 10, "distance_Å": {"r²SCAN": 1.366, "LDA": 1.337, "PBE0": 1.364, "ωB97M-V": 1.367, "Hartree–Fock": 1.395, "MP2": 1.373, "CCSD(T)": 1.374, "ZBL": 1.457, "Kr–C": 1.543, "Molière": 1.643}, "formulas'_errors_in_%_of_r²SCAN's_distance": {"ZBL": 6.7, "Kr–C": 13.0, "Molière": 20.3}, "of_the_methods_but_Hartree–Fock": {"spread_in_%_of_r²SCAN's_distance": 2.8, "against_ZBL": "all stop the atoms closer together"}}, {"energy_eV": 30, "distance_Å": {"r²SCAN": 1.051, "LDA": 1.039, "PBE0": 1.05, "ωB97M-V": 1.052, "Hartree–Fock": 1.059, "MP2": 1.053, "CCSD(T)": 1.053, "ZBL": 1.119, "Kr–C": 1.189, "Molière": 1.288}, "formulas'_errors_in_%_of_r²SCAN's_distance": {"ZBL": 6.5, "Kr–C": 13.1, "Molière": 22.5}, "of_the_methods_but_Hartree–Fock": {"spread_in_%_of_r²SCAN's_distance": 1.4, "against_ZBL": "all stop the atoms closer together"}}, {"energy_eV": 100, "distance_Å": {"r²SCAN": 0.783, "LDA": 0.779, "PBE0": 0.783, "ωB97M-V": 0.784, "Hartree–Fock": 0.785, "MP2": 0.784, "CCSD(T)": 0.783, "ZBL": 0.802, "Kr–C": 0.851, "Molière": 0.926}, "formulas'_errors_in_%_of_r²SCAN's_distance": {"ZBL": 2.4, "Kr–C": 8.7, "Molière": 18.2}, "of_the_methods_but_Hartree–Fock": {"spread_in_%_of_r²SCAN's_distance": 0.6, "against_ZBL": "all stop the atoms closer together"}}, {"energy_eV": 300, "distance_Å": {"r²SCAN": 0.582, "LDA": 0.58, "PBE0": 0.582, "ωB97M-V": 0.582, "Hartree–Fock": 0.583, "MP2": 0.582, "CCSD(T)": 0.582, "ZBL": 0.563, "Kr–C": 0.596, "Molière": 0.633}, "formulas'_errors_in_%_of_r²SCAN's_distance": {"ZBL": -3.4, "Kr–C": 2.4, "Molière": 8.7}, "of_the_methods_but_Hartree–Fock": {"spread_in_%_of_r²SCAN's_distance": 0.4, "against_ZBL": "all stop the atoms farther apart"}}, {"energy_eV": 1000, "distance_Å": {"r²SCAN": 0.367, "LDA": 0.366, "PBE0": 0.3669, "ωB97M-V": 0.3671, "Hartree–Fock": 0.3675, "MP2": 0.3671, "CCSD(T)": 0.3672, "ZBL": 0.3576, "Kr–C": 0.3754, "Molière": 0.3791}, "formulas'_errors_in_%_of_r²SCAN's_distance": {"ZBL": -2.6, "Kr–C": 2.3, "Molière": 3.3}, "of_the_methods_but_Hartree–Fock": {"spread_in_%_of_r²SCAN's_distance": 0.3, "against_ZBL": "all stop the atoms farther apart"}}, {"energy_eV": 3000, "distance_Å": {"r²SCAN": 0.2251, "LDA": 0.2247, "PBE0": 0.225, "ωB97M-V": 0.2251, "Hartree–Fock": 0.2253, "MP2": 0.2251, "CCSD(T)": 0.2251, "ZBL": 0.2182, "Kr–C": 0.2252, "Molière": 0.2211}, "formulas'_errors_in_%_of_r²SCAN's_distance": {"ZBL": -3.1, "Kr–C": 0.1, "Molière": -1.7}, "of_the_methods_but_Hartree–Fock": {"spread_in_%_of_r²SCAN's_distance": 0.2, "against_ZBL": "all stop the atoms farther apart"}}]}, "momentum_transfer_cross_section": {"about": "The classical scattering integral of 1 − cos θ over the impact area, at that energy in the centre-of-mass frame, by our own quadrature. A calculated curve counts only where it's positive, so the pair's attraction is left out. The nuclear stopping is the energy that the moving atom loses to one at rest, integrated over the impact area, and so is that area times half its loss in a head-on collision. It's for the elements' mean masses, and leaves out electronic stopping.", "values": [{"energy_eV": 100, "area_Å²": {"r²SCAN": 2.31, "LDA": 2.28, "PBE0": 2.31, "ωB97M-V": 2.31, "Hartree–Fock": 2.32, "MP2": 2.31, "CCSD(T)": 2.31, "ZBL": 2.51, "Kr–C": 2.84, "Molière": 3.37}, "formulas'_errors_in_%_of_r²SCAN's_area": {"ZBL": 8.6, "Kr–C": 22.8, "Molière": 45.7}, "nuclear_stopping": {"Ne on Cl": {"energy_in_the_laboratory_eV": 157, "eV_Å²": {"r²SCAN": 168.0, "ZBL": 182.0}}, "Cl on Ne": {"energy_in_the_laboratory_eV": 276, "eV_Å²": {"r²SCAN": 294.0, "ZBL": 320.0}}}}, {"energy_eV": 300, "area_Å²": {"r²SCAN": 1.31, "LDA": 1.3, "PBE0": 1.31, "ωB97M-V": 1.31, "Hartree–Fock": 1.31, "MP2": 1.31, "CCSD(T)": 1.31, "ZBL": 1.29, "Kr–C": 1.45, "Molière": 1.69}, "formulas'_errors_in_%_of_r²SCAN's_area": {"ZBL": -1.6, "Kr–C": 10.8, "Molière": 28.7}, "nuclear_stopping": {"Ne on Cl": {"energy_in_the_laboratory_eV": 471, "eV_Å²": {"r²SCAN": 286.0, "ZBL": 281.0}}, "Cl on Ne": {"energy_in_the_laboratory_eV": 827, "eV_Å²": {"r²SCAN": 502.0, "ZBL": 494.0}}}}, {"energy_eV": 1000, "area_Å²": {"r²SCAN": 0.601, "LDA": 0.597, "PBE0": 0.601, "ωB97M-V": 0.601, "Hartree–Fock": 0.603, "MP2": 0.601, "CCSD(T)": 0.601, "ZBL": 0.555, "Kr–C": 0.618, "Molière": 0.662}, "formulas'_errors_in_%_of_r²SCAN's_area": {"ZBL": -7.7, "Kr–C": 2.8, "Molière": 10.1}, "nuclear_stopping": {"Ne on Cl": {"energy_in_the_laboratory_eV": 1569, "eV_Å²": {"r²SCAN": 436.0, "ZBL": 403.0}}, "Cl on Ne": {"energy_in_the_laboratory_eV": 2757, "eV_Å²": {"r²SCAN": 766.0, "ZBL": 707.0}}}}, {"energy_eV": 3000, "area_Å²": {"r²SCAN": 0.238, "LDA": 0.237, "PBE0": 0.238, "ωB97M-V": 0.238, "Hartree–Fock": 0.239, "MP2": 0.238, "CCSD(T)": 0.238, "ZBL": 0.225, "Kr–C": 0.244, "Molière": 0.242}, "formulas'_errors_in_%_of_r²SCAN's_area": {"ZBL": -5.7, "Kr–C": 2.4, "Molière": 1.8}, "nuclear_stopping": {"Ne on Cl": {"energy_in_the_laboratory_eV": 4708, "eV_Å²": {"r²SCAN": 518.0, "ZBL": 489.0}}, "Cl on Ne": {"energy_in_the_laboratory_eV": 8270, "eV_Å²": {"r²SCAN": 910.0, "ZBL": 858.0}}}}]}, "electronic_states": {"about": "In r²SCAN. The screening is the energy as a share of the bare nuclei's repulsion. The spin is the excess of electrons with one spin over those with the other, or 2S. Where S² is well over S(S + 1), the determinant mixes several spin states, and its spin needn't be the true ground state's. Other methods' spins are given where their lowest configuration's differs. A dipole is positive if the second atom's end is. The next configuration's energy is over the lowest's, and is given only where one that was run lies within 1 eV. It has to differ in its numbers of σ, π, δ or φ electrons, or of doubly filled orbitals.", "values": [{"distance_Å": 0.125, "screening": 0.448, "electrons": "13 σ, 12 π, 2 δ", "spin": 3, "S²": 3.75, "highest_filled_level_eV": -1.97, "dipole_D": 2.46, "spin_in_other_methods": {"Hartree–Fock": 1}, "next_configuration_eV": 1.0, "starts_tried": 17}, {"distance_Å": 0.15, "screening": 0.396, "electrons": "13 σ, 12 π, 2 δ", "spin": 3, "S²": 3.75, "highest_filled_level_eV": -1.78, "dipole_D": 1.98, "spin_in_other_methods": {"ωB97M-V": 1, "Hartree–Fock": 1, "CCSD(T)": 1}, "next_configuration_eV": 0.37, "starts_tried": 14}, {"distance_Å": 0.2, "screening": 0.311, "electrons": "13 σ, 12 π, 2 δ", "spin": 3, "S²": 3.75, "highest_filled_level_eV": -2.1, "dipole_D": 1.42, "spin_in_other_methods": {"ωB97M-V": 1, "Hartree–Fock": 1, "MP2": 1, "CCSD(T)": 1}, "next_configuration_eV": 0.17, "starts_tried": 12}, {"distance_Å": 0.25, "screening": 0.245, "electrons": "13 σ, 12 π, 2 δ", "spin": 3, "S²": 3.76, "highest_filled_level_eV": -2.6, "dipole_D": 1.19, "next_configuration_eV": 0.48, "starts_tried": 12}, {"distance_Å": 0.3, "screening": 0.195, "electrons": "13 σ, 12 π, 2 δ", "spin": 3, "S²": 3.76, "highest_filled_level_eV": -2.93, "dipole_D": 1.09, "next_configuration_eV": 0.75, "starts_tried": 19}, {"distance_Å": 0.35, "screening": 0.16, "electrons": "14 σ, 12 π, 1 δ", "spin": 1, "S²": 1.27, "highest_filled_level_eV": -4.42, "dipole_D": 1.86, "spin_in_other_methods": {"Hartree–Fock": 3}, "next_configuration_eV": 0.07, "starts_tried": 20}, {"distance_Å": 0.4, "screening": 0.134, "electrons": "14 σ, 12 π, 1 δ", "spin": 1, "S²": 1.46, "highest_filled_level_eV": -4.17, "dipole_D": 0.17, "spin_in_other_methods": {"Hartree–Fock": 3, "MP2": 3}, "next_configuration_eV": 0.02, "starts_tried": 17}, {"distance_Å": 0.45, "screening": 0.115, "electrons": "15 σ, 12 π", "spin": 1, "S²": 0.75, "highest_filled_level_eV": -4.47, "dipole_D": -0.34, "next_configuration_eV": 0.71, "starts_tried": 11}, {"distance_Å": 0.5, "screening": 0.098, "electrons": "15 σ, 12 π", "spin": 1, "S²": 0.76, "highest_filled_level_eV": -4.1, "dipole_D": -0.3, "starts_tried": 8}, {"distance_Å": 0.6, "screening": 0.0665, "electrons": "15 σ, 12 π", "spin": 1, "S²": 0.76, "highest_filled_level_eV": -3.97, "dipole_D": -1.15, "starts_tried": 6}, {"distance_Å": 0.7, "screening": 0.0443, "electrons": "15 σ, 12 π", "spin": 1, "S²": 0.76, "highest_filled_level_eV": -3.92, "dipole_D": -1.83, "starts_tried": 6}, {"distance_Å": 0.8, "screening": 0.03, "electrons": "15 σ, 12 π", "spin": 1, "S²": 0.76, "highest_filled_level_eV": -3.72, "dipole_D": -1.97, "starts_tried": 6}, {"distance_Å": 0.9, "screening": 0.0209, "electrons": "15 σ, 12 π", "spin": 1, "S²": 0.75, "highest_filled_level_eV": -3.49, "dipole_D": -1.84, "starts_tried": 6}, {"distance_Å": 1.0, "screening": 0.015, "electrons": "15 σ, 12 π", "spin": 1, "S²": 0.75, "highest_filled_level_eV": -3.31, "dipole_D": -1.74, "starts_tried": 6}, {"distance_Å": 1.1, "screening": 0.0112, "electrons": "15 σ, 12 π", "spin": 1, "S²": 0.75, "highest_filled_level_eV": -3.2, "dipole_D": -1.89, "starts_tried": 6}, {"distance_Å": 1.2, "screening": 0.00857, "electrons": "15 σ, 12 π", "spin": 1, "S²": 0.75, "highest_filled_level_eV": -3.2, "dipole_D": -2.39, "starts_tried": 6}, {"distance_Å": 1.3, "screening": 0.00664, "electrons": "15 σ, 12 π", "spin": 1, "S²": 0.75, "highest_filled_level_eV": -3.45, "dipole_D": -2.94, "starts_tried": 6}, {"distance_Å": 1.4, "screening": 0.00508, "electrons": "15 σ, 12 π", "spin": 1, "S²": 0.75, "highest_filled_level_eV": -4.16, "dipole_D": -2.94, "starts_tried": 5}, {"distance_Å": 1.5, "screening": 0.0038, "electrons": "15 σ, 12 π", "spin": 1, "S²": 0.75, "highest_filled_level_eV": -5.16, "dipole_D": -2.58, "starts_tried": 5}, {"distance_Å": 1.6, "screening": 0.00279, "electrons": "15 σ, 12 π", "spin": 1, "S²": 0.75, "highest_filled_level_eV": -6.17, "dipole_D": -2.17, "starts_tried": 6}, {"distance_Å": 1.8, "screening": 0.00142, "electrons": "15 σ, 12 π", "spin": 1, "S²": 0.76, "highest_filled_level_eV": -7.79, "dipole_D": -1.47, "starts_tried": 6}, {"distance_Å": 2.0, "screening": 0.000681, "electrons": "15 σ, 12 π", "spin": 1, "S²": 0.76, "highest_filled_level_eV": -8.02, "dipole_D": -0.96, "next_configuration_eV": 0.99, "starts_tried": 6}, {"distance_Å": 2.2, "screening": 0.000302, "electrons": "15 σ, 12 π", "spin": 1, "S²": 0.76, "highest_filled_level_eV": -8.18, "dipole_D": -0.6, "next_configuration_eV": 0.53, "starts_tried": 6}, {"distance_Å": 2.4, "screening": 0.000118, "electrons": "15 σ, 12 π", "spin": 1, "S²": 0.76, "highest_filled_level_eV": -8.29, "dipole_D": -0.37, "next_configuration_eV": 0.28, "starts_tried": 6}, {"distance_Å": 2.6, "screening": 3.31e-05, "electrons": "15 σ, 12 π", "spin": 1, "S²": 0.76, "highest_filled_level_eV": -8.36, "dipole_D": -0.22, "next_configuration_eV": 0.14, "starts_tried": 6}, {"distance_Å": 2.8, "screening": -2.15e-06, "electrons": "15 σ, 12 π", "spin": 1, "S²": 0.76, "highest_filled_level_eV": -8.4, "dipole_D": -0.13, "next_configuration_eV": 0.07, "starts_tried": 6}]}, "convergence_with_the_basis": [{"distance_Å": 0.25, "r²SCAN_eV": {"double_zeta": 2413.5, "triple_zeta": 2398.1, "quadruple_zeta": 2397.3}, "triple_over_quadruple_in_%": 0.0}, {"distance_Å": 0.6, "r²SCAN_eV": {"double_zeta": 273.7, "triple_zeta": 271.3, "quadruple_zeta": 271.1}, "triple_over_quadruple_in_%": 0.1}, {"distance_Å": 1.1, "r²SCAN_eV": {"double_zeta": 25.47, "triple_zeta": 24.9, "quadruple_zeta": 24.85}, "triple_over_quadruple_in_%": 0.2}, {"distance_Å": 1.6, "r²SCAN_eV": {"double_zeta": 4.318, "triple_zeta": 4.264, "quadruple_zeta": 4.256}, "triple_over_quadruple_in_%": 0.2}], "against_VASP": {"about": "How close VASP's PAW files can come. These are other runs than those above: r²SCAN without spin and with Fermi smearing of 0.3 eV, for the pair and its atoms, so that both codes treat spin and occupations alike. The values are free energies. VASP had its PBE-made files, a cubic box of 11 Å and the stated cutoff. Its error is against PySCF with all electrons, and includes those of its frozen cores, its overlapping spheres, its cutoff and its box, and that of PySCF's basis. The box's reached 3.5% in tests with Cs, at 3 eV. VASP's error is given as a percentage only where the all-electron repulsion is over 3 eV. A null is a run that didn't converge or finish, as VASP's may not where its spheres overlap far.", "values": [{"distance_Å": 0.6, "all_electrons_eV": 271.4, "VASP_eV": {"Ne and Cl at 400 eV": 233.1, "Ne_GW and Cl_h at 900 eV": 218.7}, "error_in_%": {"Ne and Cl at 400 eV": -14.1, "Ne_GW and Cl_h at 900 eV": -19.4}}, {"distance_Å": 0.7, "all_electrons_eV": 155.0, "VASP_eV": {"Ne and Cl at 400 eV": 132.6, "Ne_GW and Cl_h at 900 eV": 128.1}, "error_in_%": {"Ne and Cl at 400 eV": -14.5, "Ne_GW and Cl_h at 900 eV": -17.4}}, {"distance_Å": 0.8, "all_electrons_eV": 92.04, "VASP_eV": {"Ne and Cl at 400 eV": 78.24, "Ne_GW and Cl_h at 900 eV": 78.68}, "error_in_%": {"Ne and Cl at 400 eV": -15.0, "Ne_GW and Cl_h at 900 eV": -14.5}}, {"distance_Å": 0.9, "all_electrons_eV": 57.03, "VASP_eV": {"Ne and Cl at 400 eV": 49.13, "Ne_GW and Cl_h at 900 eV": 51.18}, "error_in_%": {"Ne and Cl at 400 eV": -13.9, "Ne_GW and Cl_h at 900 eV": -10.3}}, {"distance_Å": 1.0, "all_electrons_eV": 36.96, "VASP_eV": {"Ne and Cl at 400 eV": 33.06, "Ne_GW and Cl_h at 900 eV": 34.89}, "error_in_%": {"Ne and Cl at 400 eV": -10.6, "Ne_GW and Cl_h at 900 eV": -5.6}}, {"distance_Å": 1.1, "all_electrons_eV": 25.06, "VASP_eV": {"Ne and Cl at 400 eV": 23.51, "Ne_GW and Cl_h at 900 eV": 24.56}, "error_in_%": {"Ne and Cl at 400 eV": -6.2, "Ne_GW and Cl_h at 900 eV": -2.0}}, {"distance_Å": 1.2, "all_electrons_eV": 17.67, "VASP_eV": {"Ne and Cl at 400 eV": 17.2, "Ne_GW and Cl_h at 900 eV": 17.64}, "error_in_%": {"Ne and Cl at 400 eV": -2.7, "Ne_GW and Cl_h at 900 eV": -0.2}}, {"distance_Å": 1.3, "all_electrons_eV": 12.74, "VASP_eV": {"Ne and Cl at 400 eV": 12.62, "Ne_GW and Cl_h at 900 eV": 12.77}, "error_in_%": {"Ne and Cl at 400 eV": -0.9, "Ne_GW and Cl_h at 900 eV": 0.3}}, {"distance_Å": 1.4, "all_electrons_eV": 9.176, "VASP_eV": {"Ne and Cl at 400 eV": 9.123, "Ne_GW and Cl_h at 900 eV": 9.207}, "error_in_%": {"Ne and Cl at 400 eV": -0.6, "Ne_GW and Cl_h at 900 eV": 0.3}}, {"distance_Å": 1.5, "all_electrons_eV": 6.55, "VASP_eV": {"Ne and Cl at 400 eV": 6.508, "Ne_GW and Cl_h at 900 eV": 6.574}, "error_in_%": {"Ne and Cl at 400 eV": -0.6, "Ne_GW and Cl_h at 900 eV": 0.4}}, {"distance_Å": 1.6, "all_electrons_eV": 4.647, "VASP_eV": {"Ne and Cl at 400 eV": 4.612, "Ne_GW and Cl_h at 900 eV": 4.665}, "error_in_%": {"Ne and Cl at 400 eV": -0.8, "Ne_GW and Cl_h at 900 eV": 0.4}}, {"distance_Å": 1.8, "all_electrons_eV": 2.359, "VASP_eV": {"Ne and Cl at 400 eV": 2.339, "Ne_GW and Cl_h at 900 eV": 2.364}}]}, "notes_on_the_results": {"doubts": ["At 0.35 Å a coupled-cluster amplitude is over 0.25, so one determinant describes the pair poorly, and MP2 and CCSD(T) are less sure there."]}, "run_times": ["a free atom's levels in PySCF, in r²SCAN and then Hartree–Fock, to choose its frozen core, 2 runs (1 atoms): 2 s each on 16 vCPUs (AMD EPYC).", "all-electron runs of a free atom in PySCF: a search of its configurations in r²SCAN, and then LDA, PBE0, ωB97M-V, Hartree–Fock, MP2 and CCSD(T), 2 runs (1 atoms): 5 to 9 s each on 16 vCPUs (AMD EPYC).", "all-electron runs of the pair at each distance in PySCF: a search of its configurations in r²SCAN, and then LDA, PBE0, ωB97M-V, Hartree–Fock, MP2 and CCSD(T) (2 atoms): 1,002 s on 16 vCPUs (AMD EPYC).", "a search of the pair's configurations, in all-electron Hartree–Fock in PySCF (2 atoms): 53 s on 16 vCPUs (AMD EPYC).", "all-electron r²SCAN single points without spin in PySCF, of the pair and its atoms (2 atoms): 25 s on 16 vCPUs (AMD EPYC)."]}